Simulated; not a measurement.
{"formula": "Co6CuGa5", "space_group": "Immm", "property": "electric field gradients and quadrupole couplings", "method": {"name": "r²SCAN", "program": "dft", "known_error": "In our tests on 74 crystals, none a known magnet or with a U, 83 quadrupole couplings lay typically 10% from the measured ones, but small ones can be far off, and in four salts with nearly degenerate d orbitals Fe's Mössbauer splittings were mostly 1.6 to 3 times too large."}, "notes": ["The gradients are for atoms at rest. Vzz is the tensor's principal value of largest size. A coupling is the size of eQVzz/h, for the isotope's tabulated quadrupole moment Q (Stone, IAEA, INDC(NDS)-0833, 2021). A site's number counts its element's sites in the structure's order.", "The gradients are those of the magnetic state, whose order, uneven filling of the orbitals or slight distortion can give a site a gradient or an asymmetry that the structure's symmetry forbids. Where it makes a site's atoms differ, the largest is given. An NQR line leaves out the hyperfine field of that order, which would split it.", "The remaining notes are on the crystal's structure and ground state.", "r²SCAN puts the magnetic metals Cr, Fe and Co too low in energy beside many of their compounds, so one that has been made can seem unstable, most of all where that element is among its competing phases.", "r²SCAN can give a metal moments that are too large, or that the real one lacks, and can choose the wrong order."], "structure": {"cell": {"a": 3.958, "b": 5.92, "c": 11.909}, "sites": [["Co", "4g", 0, 0.2554, 0], ["Co", "8l", 0, 0.2474, 0.3321], ["Cu", "2b", 0, 0.5, 0.5], ["Ga", "2c", 0.5, 0.5, 0], ["Ga", "4i", 0, 0, 0.1609], ["Ga", "4j", 0.5, 0, 0.3314]], "relaxed_in": "r²SCAN", "starting_structure": "a calculated one from the Alexandria database"}, "values": {"sites": {"Co1": {"Vzz_1e21_V_per_m2": 1.11, "asymmetry": 0.67, "isotope": "59Co", "quadrupole_coupling_size_MHz": 11.3, "highest_NQR_line_MHz": 2.3}, "Co2": {"Vzz_1e21_V_per_m2": 1.99, "asymmetry": 0.41, "isotope": "59Co", "quadrupole_coupling_size_MHz": 20.3, "highest_NQR_line_MHz": 4.27}, "Cu": {"Vzz_1e21_V_per_m2": -0.2, "asymmetry": 0.06, "Vzz_axis": "along b", "isotope": "63Cu", "quadrupole_coupling_size_MHz": 1.09, "highest_NQR_line_MHz": 0.543}, "Ga1": {"Vzz_1e21_V_per_m2": -3.02, "asymmetry": 0.41, "isotope": "69Ga", "quadrupole_coupling_size_MHz": 12.5, "highest_NQR_line_MHz": 6.41}, "Ga2": {"Vzz_1e21_V_per_m2": 0.2, "asymmetry": 0.09, "isotope": "69Ga", "quadrupole_coupling_size_MHz": 0.844, "highest_NQR_line_MHz": 0.422}, "Ga3": {"Vzz_1e21_V_per_m2": -0.97, "asymmetry": 0.54, "isotope": "69Ga", "quadrupole_coupling_size_MHz": 4.01, "highest_NQR_line_MHz": 2.1}}}, "ground_state": {"method": "r²SCAN", "program": "dft", "energy_above_hull_meV_per_atom": 41, "magnetic_order": "antiferromagnetic"}, "notes_on_the_results": {"notes": ["By Löwdin's projections, Cu's d orbitals hold 9.70 electrons, and dxy + dx²−y² − (dxz + dyz)/2 − dz² is 0.00, with z along the axis of Vzz. These counts move charge from anions to cations, so they compare only between sites with like neighbours, and to about 0.03 electron. A positive imbalance makes Vzz more positive, but uneven p orbitals, which aren't counted, often outweigh it.", "At Co1, Co2, Ga1, Ga2 and Ga3, a coarser mesh of k-points may change the gradient by up to a quarter, or by 0.04 × 10²¹ V/m² where it is small."]}, "run_times": {"this_property": ["r²SCAN single point with electric field gradients, 2 runs (24 atoms, spin-polarised): 2.9 min (324 k-points) and 5.4 min (672 k-points) on 16 vCPUs (AMD EPYC).", "r²SCAN single point (24 atoms, 400 k-points, spin-polarised): 3.5 min on 16 vCPUs (AMD EPYC).", "Together these used 3.2 vCPU-hours."]}}